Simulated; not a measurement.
{"formula": "CsCuTiSe3", "space_group": "P2_1/m", "property": "orbital make-up of the electronic states", "method": {"name": "r²SCAN+rVV10, with Löwdin's projections of the states", "program": "our DFT code", "known_error": "In our tests on 61 crystals, our DFT code and VASP agreed within 0.05 eV on a centre and 1 point on a share nine times in ten, but another choice of orbitals often changes a share by 10 to 60% of itself, and typically moves a centre by 0.1 eV, or by 0.3 for an early metal's d and 0.7 for a metal's p."}, "notes": ["Our DFT code projects the states on free atoms' orbitals, made orthogonal by Löwdin's method, and our own script averages over energy, so counts and shares are approximate.", "A shell's centre is the mean energy of the middle 80% of its filled states, over all its element's atoms, and its marks are the means around their 10% and 90% points. Its count includes its share of the bonds, so a formally empty shell has one too.", "Energies are from the valence-band top, and states are counted down to −12 eV, or −17 for Cs 5p, Ti 3d and Se 4p. A shell may have gaps between its marks, so its centre is a mean and needn't be a level. Weight in a distant band can pull a mark far out, and the centre too.", "The shares of the highest filled and the lowest empty state are means over any states that are degenerate with them. Those within 0.3 eV can differ, since a flatter band nearby can outweigh that state.", "The rest of the states lies in shells that aren't named, such as most elements' outer s, or in no orbital, as between the atoms. Most metals' empty p shells aren't projected on, so their neighbours' counts and shares take in part of that weight.", "The empty d shell of Cs isn't projected on, so the other atoms' shares take in part of that weight.", "These states are calculated without spin–orbit coupling, which would split Cs 5p and Se 4p.", "The remaining notes are on the crystal's structure and ground state.", "r²SCAN+rVV10 puts Cu's and Ag's filled d levels too high, so such a compound's gap is typically 0.6 to 1.1 eV too narrow, and can close."], "values": {"filled_shells": {"Cs 5p": {"electrons_per_atom": 6.0, "centre_eV": -9.21, "lower_mark_eV": -9.8, "upper_mark_eV": -8.7}, "Cu 3d": {"electrons_per_atom": 9.7, "centre_eV": -2.67, "lower_mark_eV": -4.1, "upper_mark_eV": -1.2}, "Ti 3d": {"electrons_per_atom": 2.6, "centre_eV": -2.95, "lower_mark_eV": null, "upper_mark_eV": -1.1}, "Se 4p": {"electrons_per_atom": 4.8, "centre_eV": -3.18, "lower_mark_eV": -5.1, "upper_mark_eV": -1.1}}, "shares_within_0.3_eV_of_the_valence_band_top_percent": {"Se 4p": 49, "Cu 3d": 26, "Ti 3d": 23, "the rest": 2}, "shares_within_0.3_eV_of_the_conduction_band_bottom_percent": {"Ti 3d": 82, "Se 4p": 10, "Cu 3d": 1, "the rest": 6}, "shares_of_the_highest_filled_state_percent": {"Se 4p": 51, "Ti 3d": 26, "Cu 3d": 23, "the rest": 1}, "shares_of_the_lowest_empty_state_percent": {"Ti 3d": 84, "Se 4p": 6, "Cu 3d": 1, "the rest": 9}}, "structure": {"cell": {"a": 9.039, "b": 3.794, "c": 10.003, "beta": 117.45}, "sites": [["Cs", "2e", 0.0197, 0.25, 0.2662], ["Cu", "2e", 0.5234, 0.25, 0.6031], ["Ti", "2e", 0.4695, 0.25, 0.1614], ["Se", "2e", 0.3475, 0.25, 0.8668], ["Se", "2e", 0.6621, 0.25, 0.4373], ["Se", "2e", 0.7349, 0.25, 0.8592]], "relaxed_in": "r²SCAN+rVV10", "starting_structure": "a calculated one from the Alexandria database"}, "ground_state": {"method": "r²SCAN+rVV10", "program": "our DFT code", "energy_above_hull_meV_per_atom": 17, "magnetic_order": "none"}, "notes_on_the_results": {"notes": ["Part of Ti 3d lies far down, among the s bands, which pull its lower mark down to −6.9 eV, so that isn't given as a value.", "The highest energy at which Cs 5p holds most of the states is −8.58 eV, and the next band begins 2.80 eV above that."]}, "run_times": {"this_property": ["Our DFT code, r²SCAN+rVV10 single point with density of states (12 atoms, 128 k-points, 735-point k-mesh for the density of states): 60 s on 16 vCPUs (Intel Xeon)."]}}